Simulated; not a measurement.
{"formula": "BiZn2VO6", "space_group": "P-1", "property": "point defect", "of": {"defect": "Mo on V's site"}, "method": {"name": "r²SCAN supercell at one k-point, searched from several starting structures in PBEsol, relaxed in VASP, given its energies by single points in our DFT code, corrected for its size, and set against HSE06's band edges", "program": "VASP 6.6.1 for the supercells' structures, with our DFT code for their energies, our DFT code for the band edges and the permittivity, our DFT code for the search for higher spins, and pydefect 0.10.1 for the correction", "known_error": "Twenty donors' levels were 0.15 eV from measured ones on average, but the seven deeper than 0.1 eV were 0.4 off and the worst 1.4; formation energies were 0.5 eV off for Schottky and Frenkel pairs, nearly all in halides, and a like calculation of neutral oxygen vacancies was 0.8 eV off. All those tests but the oxygen vacancies' had VASP's energies for the supercells, and not our DFT code's. For those energies the cells weren't relaxed again in our DFT code, which would usually change the energies only slightly. A capture's relaxation and emission peak are more sensitive to that."}, "notes": ["Charges from +1 to −1 were calculated, in a supercell of 80 atoms whose images lie 10.5 Å apart. There, at one mean-value k-point, away from Γ, VASP relaxed eleven defect structures with PBEsol, and then, with r²SCAN, the best at each charge that the defect held. A relaxation stops, often at its first step in the second functional, once it is predicted to gain under 4 meV more in the first or 8 meV in the second, and that gain is counted. One that runs out of steps may have up to 50 meV left. The size correction (after Kumagai and Oba) uses a static permittivity of 12.7 to 18.4 by axis.", "Where Mo has a partly filled d or f shell, its levels are less sure, since r²SCAN misplaces such a shell."], "caution": "Some of these results are doubtful; see the notes after them.", "values": {"host_band_gap_eV": 4.05, "stable_charges": [1, 0, -1], "transition_levels": [{"charges": "+1/0", "above_valence_band_eV": 3.11, "below_conduction_band_eV": 0.94, "kind": "electron localised at the defect"}, {"charges": "0/-1", "above_valence_band_eV": null, "below_conduction_band_eV": null}], "formation_energy_with_fermi_level_at_valence_band_top_eV": {"+1": -1.99, "0": 1.12, "-1": 4.93}, "formation_energy_with_fermi_level_in_mid_gap_eV": 0.04, "growth_for_these_energies": {"favours_the_defect": "most", "chemical_potentials_from_elements_at_0_K_eV": {"Mo": -1.85, "V": -3.46}, "in_equilibrium_with": ["solid ZnO from the Materials Project", "solid BiVO₄ from the Materials Project", "solid Bi₂MoO₆ from the Materials Project", "solid Zn₂Mo₃O₈ from OQMD"]}, "unpaired_electrons": {"+1": 0, "0": 1, "-1": 2}, "capture_of_a_carrier": {"charge_before": 0, "captures": "hole", "zero_phonon_line_eV": 3.11, "relaxation_energy_eV": 0.84, "mean_phonon_energy_meV": 78, "huang_rhys_factor": 10.7, "classical_barrier_to_nonradiative_capture_eV": 1.54, "emission_peak_if_radiative_eV": 2.27, "emission_width_at_300_K_eV": 0.63}}, "structure": {"cell": {"a": 5.725, "b": 6.863, "c": 6.897, "alpha": 80.32, "beta": 79.11, "gamma": 80.56}, "sites": [["Bi", "2i", 0.2157, 0.2963, 0.2147], ["Zn", "2i", 0.2762, 0.9082, 0.5885], ["Zn", "2i", 0.2792, 0.3876, 0.6719], ["V", "2i", 0.2284, 0.8052, 0.1148], ["O", "2i", 0.009, 0.3131, 0.8941], ["O", "2i", 0.135, 0.6605, 0.6209], ["O", "2i", 0.1393, 0.9848, 0.279], ["O", "2i", 0.3373, 0.9058, 0.8823], ["O", "2i", 0.3581, 0.1904, 0.494], ["O", "2i", 0.4448, 0.6222, 0.1944]], "relaxed_in": "r²SCAN", "starting_structure": "a calculated one from the Materials Project"}, "ground_state": {"method": "r²SCAN", "program": "our DFT code", "energy_above_hull_meV_per_atom": 3, "magnetic_order": "none"}, "notes_on_the_results": {"notes": ["Aligned by the mean electrostatic potential, HSE06's valence-band top lies 0.59 eV below r²SCAN's, and its conduction-band bottom 0.47 eV above r²SCAN's, whose gap is 2.99 eV with the supercell's settings. These values leave out spin–orbit coupling, which narrows the ground state's gap by 0.03 eV. Unless it is said below, a deep level stays put while those edges move, so its depth changes by that edge's shift.", "The formation energies and levels are from single points in our DFT code with r²SCAN, at the same k-point, on the structures that VASP relaxed: the perfect cell's and the defect's at charges of +1 and −1, and also as the trapped electron distorts it. The elements' energies are our DFT code's too, as the chemical potentials are. The structures, the spins, the orbitals that decide which states count and the relaxation that follows a capture are VASP's. So are r²SCAN's own gap and band edges above, and the energy by which the perfect crystal traps a carrier, which therefore compares only roughly with the energies here.", "At the level (+1/0) the electron is localised on a single Mo (one with 4 O neighbours). Its energy is taken from the orbital that it fills, in the distorted cell with that orbital empty, since r²SCAN would spread it out, and moves with the conduction-band bottom from r²SCAN to HSE06. The level (0/−1) isn't settled, since if the localised electron comes out too deep, it comes out too near the conduction band. The crossing (+1/−1) doesn't depend on that, and lies 3.46 eV above the valence-band top.", "At a charge of +1, it has 4 O at 1.74 to 1.79 Å, where V had 4 O at 1.68 to 1.76 Å. At a charge of −1, with two unpaired electrons and 77% of the atoms' spin on one V and one Mo, it has 4 O at 1.79 to 1.85 Å, where V had 4 O at 1.68 to 1.76 Å. At a charge of 0 the defect has the localised electron. 65% of its orbital is on one Mo, with 21% in all on three O nearby. The Mo's 4 bonds to O, of 1.74 to 1.79 Å, lengthen by 0.06 Å.", "These energies put the crystal 3 meV per atom above its competing phases of other formulas, which is within the functional's error, so it is taken as level with them, which narrows the chemical potentials' range or fixes them.", "Where a closed shell's last filled and first empty orbitals lay close in energy and were at least partly localised, our DFT code relaxed it in r²SCAN both without spin and as a triplet. For the charge of −1, where they lay 0.59 eV apart, the triplet was then relaxed in VASP too, and there it lies 0.35 eV lower than the closed shell, and so takes its place. No state with opposed spins and no net moment was sought.", "At a charge of 0 the defect can capture a hole from the valence-band top, which frees 3.11 eV. The atoms then move, by 2.4 amu^½ Å in mass-weighted distance, and give 0.84 eV to phonons, so the emission peaks at 2.27 eV. Of that relaxation, 0.29 eV is the correction for the cell's size, mostly for the ions' polarisation beyond it. The motion and its forces are only those within the cell. By the forces that set off that motion, the phonons' mean energy is 78 meV, and so the Huang–Rhys factor is 11. That makes the band 0.60 eV wide at half its height in the cold, and 0.63 eV at 300 K. The two states' parabolas cross 1.5 eV up, which is the classical barrier to capture without light. Any error in HSE06's gap passes into these energies. Stiff modes rule the phonons' mean energy, so the Huang–Rhys factor is a lower bound. This isn't the light of a transition within Mo's own d or f shells, which wasn't calculated. The hole is taken from its band's edge, though by this method it first traps itself in this crystal, by 0.45 eV, which would lower the zero-phonon line by as much. In our tests in GaN, this method's emission peaks were 0.15 to 0.9 eV too low.", "By this method an electron also traps itself in the perfect crystal, by 0.60 eV, so no more than the rest of its depth binds it to the defect.", "These numbers aren't settled, and are only for information. Counted from the valence-band top, the runs put the level (0/−1) at 3.81 eV.", "O₂ is taken as no richer than at 1000 K and 1 bar, and all else is at 0 K. With the Fermi level less than 1.99 eV above the valence-band top its energy is below zero, so it would form until it had pushed the Fermi level back.", "Each charge's spin was chosen at a k-point that splits degenerate levels, and in PBEsol unless another came close there or a triplet was run as above, so a higher one may be the true one. Only the nearest neighbours are listed, so longer bonds may be left out. In such a compound of Bi and V, HSE06's gap may be too wide as well as too narrow, and the levels' depths err with it. The edges' error also passes into the formation energies of charged states, and of those with a shallow or localised carrier.", "The remaining notes are on the crystal's structure and ground state.", "Without spin–orbit coupling, a wide gap in r²SCAN of an oxide of Bi is typically within about 10% of the measured edge of absorption."]}, "run_times": {"this_property": ["Our DFT code, r²SCAN single point (20 atoms, 36 k-points): 10 s on 4 vCPUs (Intel Xeon Platinum 8488C).", "Our DFT code, HSE06 single point with band energies (20 atoms, 30 k-points, bands at 5 k-points): 3.4 min on 16 vCPUs (Intel Xeon).", "Our DFT code, r²SCAN single point with band energies (20 atoms, 80 k-points, bands at 4 k-points): 7 s on 16 vCPUs (Intel Xeon).", "Our DFT code, r²SCAN DFPT Γ-point phonons, permittivity and Born charges with their ground state (20 atoms, 36 k-points, further k-points of its own for the field's response): 37 s on 16 vCPUs (AMD EPYC).", "pydefect, finite-size charge corrections, 20 runs: 2 to 5 s each on 4 vCPUs, summing to 50 s.", "Our DFT code, r²SCAN relaxation of a supercell's atoms, to compare its spins, 2 runs (80 atoms, 1 k-point): 2.4 min (3 steps) and 11 min (spin-polarised, 8 steps) on 4 vCPUs (Intel Xeon).", "Our DFT code, r²SCAN single point, 4 runs (80 atoms, 1 k-point): from 22 s (charged cell) to 3.2 min (spin-polarised, charged cell) on 4 vCPUs (Intel Xeon), summing to 5.2 min.", "Our DFT code, r²SCAN single point with band energies (20 atoms, 80 k-points, bands at 14 k-points): 21 s on 4 vCPUs (AMD EPYC).", "Its runs, timed or not, include those on the perfect crystal, and any on an element, but not those behind its hull of competing phases."]}}